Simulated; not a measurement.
{"material": "amorphous SiO₂/largely crystalline HfO₂ with an oxide layer of Ge, at 10.9×10¹⁴ cations/cm²", "family": "thinner and thicker dipole layers between amorphous silica and largely crystalline hafnia", "design": {"dopant": "Ge", "codopant": null, "share": 50, "cations": 12}, "added_cations_1e14_per_cm2": {"Ge": 10.88}, "method": "Learned potentials made this structure. NEP89 quenched the two films, and PET-MAD relaxed them, and then, with every mass set to 25 u, melted the middle of the stack at 5000 K, held it at 3200 K for 4.5 ps, cooled it to 1400 K in 9 ps and then to 100 K, and relaxed it. r²SCAN at 500 eV (PAW, Γ point, dipole correction) then relaxed it for up to 12 steps, towards 0.12 eV/Å. Atoms tagged 0 stayed where the potentials put them, and those tagged 2 moved as one body. The undoped stacks' and crystalline oxides' values were calculated beforehand in the DFT code, with the same PAW files. A threshold shift is the vacuum step of a blank, which is the same stack with a layer of HfO₂, less this stack's. The blank's layer has as many cations as this one. What HSE06 adds to the blank is taken from a blank with eight. No cell was tested for whether bonds still join the silica to the hafnia.", "check_against_measurements": "At this dose the method failed its check. With La, Al and Y, mean shifts from the blank were 0.37 V off, where predicting no shift gives 0.29, though the three came out in the measured order. From the stack with no layer, which wasn't the check's zero, they were 0.20 V off. The measured values were interpolated or scaled from other doses, and the other elements and quantities are unchecked at this one. No measured shift was compared for Ge.", "limits": "There is no silicon channel, gate metal or fixed charge, and the layer was put at the interface by hand. The potentials have no explicit long-range electrostatics. PET-MAD's energies favour large dipoles more than r²SCAN's do, so it probably exaggerates differences between layers. The slab's free faces can set its gap. The melt's height is fixed by an assumed volume for each oxide, which the added thickness mostly repeats.", "note": "This is one small glass. Its step scatters from glass to glass by 0.6 to 1.2 V, depending on the layer, so only the mean of many is a prediction. A state's shares are as the DFT code divides it among the atoms, and another division would give other shares.", "zero_of_the_shifts": "The blank only adds HfO₂ to HfO₂, which should shift nothing, yet its vacuum step lies 0.41 ± 0.05 V from that of the stack with no layer, for an unknown cause. So the zero of these shifts is unsure by about that much, and those from the blank were mostly more negative than the measured ones. This layer's mean shift is negative from the blank and positive from the stack with no layer, so the calculation doesn't show which way it moves a threshold.", "threshold_shift_of_all_cells_V": {"mean": -0.323, "standard_error": 0.074, "cells": 127, "mean_from_the_stack_with_no_layer": 0.088}, "r2SCAN": {"vacuum_step_hafnia_less_silica_eV": -0.851, "slab_gap_eV": 3.472, "highest_filled_state_shares": {"O": 0.96, "Si": 0.0, "Hf": 0.04, "Ge": 0.0}, "lowest_empty_state_shares": {"O": 0.62, "Si": 0.02, "Hf": 0.11, "Ge": 0.26}, "threshold_shift_V": 0.107, "largest_force_left_eV_per_angstrom": 0.093, "dopants": {"Ge": {"effective_coordination_number": 3.97, "oxygen_bond_angstrom": 1.745, "share_of_its_oxygens_on_Si": 0.28, "share_of_its_oxygens_on_Hf": 0.44}}, "Si_O_Si_bridges": 43, "oxygens_on_one_Si": 10, "O_O_bonds": 0}, "structure_from_the_learned_potentials": {"cell_angstrom": [10.5, 10.5, 30.0], "elements": "O O O Si O Si O Si O O O Si Si O Si O Si O O Si O O O Si Si O O O Si Si O Si O Si O Si O Si O Si O O Si O Si O O O O Si O O O O O O O O O O Si O Si O Si O O O O O Si O Hf Hf O Hf O O O O O O Hf O Hf Hf O Hf O Hf O O O O O Hf Hf Hf O O Hf O Hf O O O O Hf Hf O O O Hf O O O Hf O O Hf O O O Hf O O O O O O Hf O Hf O O O Hf O O Hf O O Hf O Ge Ge O O Ge O O O Ge O O Ge O O O Ge Ge O O Ge O O O O Ge O Ge O Ge O O O O Ge O O", "tags": "111010011010001111101001000000111001010101100100101101010011110010001110222112122122121111221112111212121121212122121122212221212111212212121221111111111111111111111111111111111111", "positions_angstrom": [[2.655, 5.736, 9.771], [3.795, 2.158, 11.795], [4.44, 0.816, 9.656], [3.048, 6.274, 8.294], [5.705, 5.88, 9.683], [3.704, 4.766, 5.828], [3.866, 1.414, 7.339], [8.257, 0.948, 11.194], [0.31, 8.823, 12.407], [5.513, 8.206, 5.214], [6.558, 4.861, 11.849], [8.765, 9.824, 6.146], [5.03, 0.634, 8.156], [2.208, 0.648, 5.39], [10.175, 8.323, 10.962], [7.3, 10.163, 11.163], [5.654, 7.224, 8.818], [8.601, 7.89, 11.16], [8.401, 1.592, 9.722], [8.962, 6.721, 6.338], [9.812, 1.668, 14.191], [8.94, 5.704, 7.617], [10.147, 10.12, 5.302], [2.122, 6.481, 11.098], [7.987, 1.631, 8.133], [7.657, 6.452, 5.367], [0.04, 3.918, 8.775], [5.44, 9.821, 7.264], [5.764, 9.775, 5.657], [8.961, 4.293, 8.414], [0.693, 7.102, 10.632], [7.13, 8.588, 10.974], [0.47, 1.438, 8.569], [3.611, 1.467, 5.739], [2.461, 5.691, 5.226], [4.44, 8.303, 12.429], [8.666, 0.412, 7.336], [1.461, 5.451, 13.878], [1.766, 6.825, 7.472], [0.718, 10.355, 8.914], [6.324, 6.992, 7.411], [7.87, 4.372, 9.636], [4.013, 2.332, 10.192], [6.371, 1.542, 8.206], [6.106, 6.777, 5.806], [9.734, 0.507, 11.684], [8.414, 3.063, 7.484], [5.112, 5.533, 5.403], [10.169, 9.272, 9.597], [1.471, 6.856, 5.863], [6.506, 8.401, 9.496], [1.583, 0.105, 10.332], [4.819, 0.511, 5.062], [4.463, 7.816, 13.972], [8.879, 8.308, 6.743], [5.279, 3.36, 10.031], [3.632, 4.993, 7.449], [3.628, 3.132, 5.416], [1.88, 5.431, 12.312], [0.655, 2.508, 10.997], [0.777, 0.966, 11.517], [5.959, 8.016, 11.939], [1.202, 9.896, 5.809], [1.726, 8.403, 5.329], [6.375, 4.546, 10.286], [1.096, 9.805, 7.413], [4.09, 7.516, 8.492], [7.354, 10.024, 5.33], [0.427, 6.656, 14.17], [2.64, 2.86, 9.433], [0.993, 2.748, 9.418], [10.402, 6.494, 5.596], [4.123, 9.434, 24.504], [9.38, 9.429, 24.516], [5.27, 0.681, 24.938], [6.213, 9.313, 20.627], [6.848, 5.718, 19.248], [0.344, 2.429, 23.12], [4.1, 5.936, 18.956], [5.596, 5.933, 23.119], [5.266, 4.184, 24.933], [1.722, 2.475, 19.215], [4.119, 5.93, 24.503], [8.126, 2.429, 22.933], [7.138, 9.608, 17.492], [1.461, 0.681, 23.402], [4.184, 4.352, 20.895], [1.803, 9.162, 17.209], [2.897, 8.39, 18.812], [8.076, 5.931, 20.736], [0.347, 9.431, 23.121], [8.121, 5.933, 22.932], [2.076, 0.728, 21.285], [1.592, 4.216, 21.135], [4.336, 7.998, 20.98], [1.456, 7.68, 23.398], [5.734, 4.146, 19.503], [2.893, 2.63, 20.773], [6.994, 7.624, 21.326], [2.83, 0.686, 24.877], [2.637, 9.382, 20.678], [0.023, 7.675, 24.931], [3.336, 6.262, 20.935], [5.266, 7.681, 24.935], [0.517, 5.187, 18.078], [5.08, 5.94, 16.26], [8.084, 0.681, 24.895], [7.913, 2.331, 17.28], [4.121, 2.43, 24.506], [6.727, 0.661, 21.297], [2.869, 5.927, 22.915], [9.292, 4.153, 20.72], [1.457, 4.179, 23.399], [2.875, 9.442, 22.916], [3.309, 0.518, 17.219], [5.601, 9.434, 23.124], [8.195, 2.347, 20.857], [8.731, 6.332, 16.634], [2.826, 4.182, 24.872], [9.378, 2.427, 24.516], [0.341, 5.928, 23.116], [1.065, 10.014, 18.966], [8.081, 7.682, 24.889], [6.711, 4.182, 23.415], [0.023, 4.178, 24.934], [1.366, 1.815, 16.032], [2.874, 2.429, 22.915], [9.484, 2.241, 18.918], [2.827, 7.683, 24.867], [9.492, 0.824, 21.02], [9.716, 0.194, 19.23], [7.046, 2.575, 19.224], [9.375, 5.927, 24.515], [9.198, 8.65, 14.754], [8.08, 4.18, 24.889], [8.13, 9.439, 22.933], [0.327, 3.794, 19.45], [0.027, 0.678, 24.936], [1.76, 7.594, 21.22], [6.716, 0.682, 23.419], [7.246, 1.855, 15.379], [5.6, 2.431, 23.125], [6.711, 7.682, 23.416], [6.836, 4.126, 21.289], [3.961, 6.84, 15.262], [8.146, 7.371, 15.338], [3.274, 7.534, 11.598], [5.726, 8.482, 18.583], [7.038, 4.926, 13.488], [1.481, 9.189, 15.162], [8.435, 3.977, 13.847], [6.354, 3.784, 17.263], [3.39, 0.845, 12.852], [0.341, 7.933, 17.331], [2.777, 5.686, 14.811], [4.324, 7.496, 18.23], [3.819, 3.275, 16.356], [3.555, 7.929, 16.605], [5.648, 4.167, 14.285], [5.277, 4.186, 15.981], [4.524, 0.927, 18.493], [7.402, 6.536, 14.007], [4.164, 9.884, 12.366], [3.085, 1.77, 15.903], [8.717, 0.361, 17.347], [5.991, 0.729, 17.569], [3.887, 1.164, 14.495], [4.385, 10.378, 19.896], [8.163, 2.229, 13.961], [4.345, 2.475, 19.223], [0.307, 8.424, 14.119], [9.469, 3.277, 16.467], [9.948, 6.554, 17.902], [6.9, 8.376, 16.018], [7.913, 9.526, 19.382], [9.377, 6.833, 19.521], [0.903, 4.018, 14.32], [0.12, 2.793, 15.267], [7.583, 1.877, 12.346], [1.643, 0.801, 12.87]]}, "structure_after_r2SCAN": {"cell_angstrom": [10.5, 10.5, 30.0], "elements": "O O O Si O Si O Si O O O Si Si O Si O Si O O Si O O O Si Si O O O Si Si O Si O Si O Si O Si O Si O O Si O Si O O O O Si O O O O O O O O O O Si O Si O Si O O O O O Si O Hf Hf O Hf O O O O O O Hf O Hf Hf O Hf O Hf O O O O O Hf Hf Hf O O Hf O Hf O O O O Hf Hf O O O Hf O O O Hf O O Hf O O O Hf O O O O O O Hf O Hf O O O Hf O O Hf O O Hf O Ge Ge O O Ge O O O Ge O O Ge O O O Ge Ge O O Ge O O O O Ge O Ge O Ge O O O O Ge O O", "tags": "111010011010001111101001000000111001010101100100101101010011110010001110222112122122121111221112111212121121212122121122212221212111212212121221111111111111111111111111111111111111", "positions_angstrom": [[2.638, 5.756, 9.769], [3.758, 2.209, 11.77], [4.43, 0.822, 9.653], [3.048, 6.274, 8.294], [5.69, 5.884, 9.652], [3.704, 4.766, 5.828], [3.866, 1.414, 7.339], [8.218, 0.966, 11.182], [0.27, 8.85, 12.348], [5.513, 8.206, 5.214], [6.495, 4.885, 11.806], [8.765, 9.824, 6.146], [5.03, 0.634, 8.156], [2.208, 0.648, 5.39], [10.124, 8.33, 10.923], [7.259, 10.186, 11.147], [5.649, 7.234, 8.808], [8.55, 7.907, 11.137], [8.404, 1.6, 9.711], [8.962, 6.721, 6.338], [9.722, 1.751, 14.126], [8.94, 5.704, 7.617], [10.147, 10.12, 5.302], [2.076, 6.518, 11.075], [7.987, 1.631, 8.133], [7.657, 6.452, 5.367], [0.04, 3.918, 8.775], [5.44, 9.821, 7.264], [5.764, 9.775, 5.657], [8.961, 4.293, 8.414], [0.64, 7.109, 10.588], [7.086, 8.613, 10.954], [0.469, 1.441, 8.547], [3.611, 1.467, 5.739], [2.461, 5.691, 5.226], [4.371, 8.382, 12.377], [8.666, 0.412, 7.336], [1.375, 5.504, 13.846], [1.766, 6.825, 7.472], [0.692, 10.358, 8.902], [6.324, 6.992, 7.411], [7.859, 4.378, 9.626], [4.0, 2.346, 10.169], [6.371, 1.542, 8.206], [6.106, 6.777, 5.806], [9.687, 0.527, 11.686], [8.414, 3.063, 7.484], [5.112, 5.533, 5.403], [10.121, 9.29, 9.565], [1.471, 6.856, 5.863], [6.491, 8.425, 9.466], [1.539, 0.096, 10.328], [4.819, 0.511, 5.062], [4.375, 7.949, 13.931], [8.879, 8.308, 6.743], [5.266, 3.364, 9.987], [3.632, 4.993, 7.449], [3.628, 3.132, 5.416], [1.836, 5.48, 12.292], [0.638, 2.504, 10.974], [0.731, 0.966, 11.506], [5.884, 8.058, 11.889], [1.202, 9.896, 5.809], [1.726, 8.403, 5.329], [6.354, 4.551, 10.251], [1.096, 9.805, 7.413], [4.09, 7.516, 8.492], [7.354, 10.024, 5.33], [0.289, 6.67, 14.096], [2.631, 2.868, 9.406], [0.99, 2.747, 9.403], [10.402, 6.494, 5.596], [3.992, 9.527, 24.408], [9.249, 9.522, 24.42], [5.139, 0.774, 24.842], [6.102, 9.397, 20.554], [6.734, 5.787, 19.13], [0.212, 2.522, 23.023], [3.983, 6.014, 18.859], [5.464, 6.026, 23.022], [5.135, 4.277, 24.837], [1.57, 2.559, 19.124], [3.988, 6.024, 24.407], [7.995, 2.522, 22.837], [7.009, 9.691, 17.408], [1.33, 0.774, 23.305], [4.047, 4.436, 20.81], [1.695, 9.235, 17.133], [2.773, 8.465, 18.74], [7.946, 6.011, 20.628], [0.215, 9.524, 23.024], [7.99, 6.026, 22.836], [1.945, 0.818, 21.185], [1.463, 4.32, 21.027], [4.206, 8.061, 20.892], [1.324, 7.773, 23.301], [5.592, 4.239, 19.412], [2.746, 2.721, 20.673], [6.878, 7.704, 21.222], [2.698, 0.779, 24.78], [2.499, 9.465, 20.6], [-0.108, 7.768, 24.835], [3.191, 6.332, 20.843], [5.134, 7.774, 24.838], [0.414, 5.232, 17.95], [4.987, 6.021, 16.164], [7.953, 0.774, 24.798], [7.773, 2.41, 17.204], [3.989, 2.524, 24.409], [6.593, 0.762, 21.201], [2.738, 6.021, 22.818], [9.165, 4.239, 20.639], [1.326, 4.272, 23.302], [2.743, 9.535, 22.82], [3.179, 0.594, 17.167], [5.47, 9.527, 23.028], [8.057, 2.441, 20.763], [8.638, 6.373, 16.519], [2.695, 4.275, 24.776], [9.246, 2.52, 24.419], [0.21, 6.021, 23.019], [0.928, 10.081, 18.868], [7.949, 7.775, 24.793], [6.58, 4.275, 23.319], [-0.108, 4.271, 24.837], [1.229, 1.837, 15.973], [2.742, 2.522, 22.819], [9.332, 2.333, 18.833], [2.696, 7.776, 24.77], [9.365, 0.924, 20.919], [9.587, 0.287, 19.139], [6.899, 2.662, 19.134], [9.244, 6.02, 24.418], [9.097, 8.685, 14.639], [7.948, 4.273, 24.793], [7.998, 9.532, 22.837], [0.184, 3.881, 19.356], [-0.104, 0.771, 24.84], [1.624, 7.685, 21.13], [6.584, 0.775, 23.322], [7.126, 1.903, 15.302], [5.469, 2.524, 23.029], [6.579, 7.775, 23.32], [6.697, 4.227, 21.188], [3.869, 6.952, 15.201], [8.038, 7.427, 15.251], [3.196, 7.608, 11.564], [5.613, 8.568, 18.505], [6.927, 4.972, 13.451], [1.402, 9.207, 15.08], [8.327, 4.032, 13.806], [6.191, 3.839, 17.162], [3.34, 0.901, 12.829], [0.251, 7.978, 17.228], [2.668, 5.809, 14.783], [4.211, 7.588, 18.169], [3.634, 3.383, 16.265], [3.474, 8.037, 16.543], [5.514, 4.218, 14.205], [5.112, 4.265, 15.894], [4.403, 1.0, 18.428], [7.258, 6.594, 13.94], [4.131, 9.968, 12.298], [2.95, 1.842, 15.856], [8.575, 0.452, 17.265], [5.857, 0.807, 17.487], [3.802, 1.224, 14.478], [4.261, 10.449, 19.821], [8.067, 2.283, 13.908], [4.203, 2.556, 19.136], [0.224, 8.441, 14.059], [9.342, 3.354, 16.397], [9.853, 6.602, 17.784], [6.815, 8.445, 15.941], [7.789, 9.621, 19.296], [9.269, 6.872, 19.403], [0.865, 4.052, 14.286], [0.013, 2.864, 15.221], [7.518, 1.922, 12.287], [1.598, 0.827, 12.855]]}, "run_times": ["melt and quench of 2 cells with the learned potential PET-MAD, 64 runs (180 atoms): 3,212 to 9,440 s each on 4 vCPUs (AMD EPYC, Intel Xeon).", "r²SCAN relaxation, 128 runs (180 atoms): 86 to 940 s each on 16 vCPUs (AMD EPYC, Intel Xeon).", "HSE06 single point, 4 runs (180 atoms): 495 to 1,134 s each on 16 vCPUs (AMD EPYC)."]}